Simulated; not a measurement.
{"formula": "MgGaVO4", "space_group": "P4_122", "property": "effective masses", "method": {"name": "r²SCAN+U without spin–orbit coupling or phonons, as the bare bands' conductivity masses, averaged over each edge's carriers at 300 K", "program": "The DFT code and BoltzTraP2 26.3.1"}, "notes": ["A carrier's mass is the harmonic mean over directions.", "The distance to the next band is the least at one k-point, among the states within 0.1 eV of the edge.", "The moments are held in their order, which a real crystal may have lost at 300 K. Another order, even of nearly the same energy, can halve or double a heavy mass.", "These masses can depend strongly on the U, and with the same U two codes differed by a quarter in one of our tests. Real carriers in such a crystal may hop as small polarons, which are left out.", "The remaining notes are on the crystal's structure and ground state.", "In our tests on oxides, the gap in r²SCAN with a U missed measured ones by 0.5 eV on average, and was about as often too wide as too narrow.", "r²SCAN+U can choose the wrong magnetic order, or give one to a crystal that really has none."], "caution": "Some of these results are doubtful; see the notes after them.", "structure": {"cell": {"a": 5.863, "c": 8.391}, "sites": [["Mg", "4a", 0, 0.2485, 0], ["Ga", "4c", 0.2486, 0.2486, 0.375], ["V", "4b", 0.5, 0.2501, 0], ["O", "8d", 0.0127, 0.2567, 0.7522], ["O", "8d", 0.2555, 0.4904, 0.9956]], "relaxed_in": "r²SCAN+U (U = 1 eV on V)", "starting_structure": "a calculated one from the Open Quantum Materials Database"}, "values": {"electron_mass_mₑ": 4.4, "electron_masses_by_direction_mₑ": {"in the ab plane": 3.4, "along c": 12}, "electron_density_of_states_mass_mₑ": 4.3, "effective_density_of_conduction_states_at_300_K_per_cm3": 2.2e+20, "conduction_bottom_at": "Γ", "distance_to_the_next_conduction_band_of_its_spin_eV": 0.0, "hole_mass_mₑ": 12, "hole_masses_by_direction_mₑ": {"in the ab plane": 20, "along c": 6.5}, "hole_density_of_states_mass_mₑ": 7.9, "effective_density_of_valence_states_at_300_K_per_cm3": 5.6e+20, "valence_top_at": "X", "distance_to_the_next_valence_band_of_its_spin_eV": 0.02}, "ground_state": {"method": "r²SCAN+U", "program": "dft", "energy_above_hull_meV_per_atom": 0, "magnetic_order": "antiferromagnetic"}, "notes_on_the_results": {"notes": ["The gap of these bands, 1.48 eV, is well under HSE06's, 3.02, but HSE06 can overstate the gaps of such compounds, so either may be the nearer."], "on_the_method": {"known_error": "We have no test on magnets or on bands as narrow as its electrons' and holes', whose masses depend strongly on the functional and the U, and whose real carriers often hop as small polarons."}}, "run_times": {"this_property": ["r²SCAN+U single point with band energies, 5 runs (28 atoms, 150 k-points, spin-polarised): from 46 s (bands at 48 k-points) to 2.6 min (bands at 320 k-points) on 16 vCPUs (AMD EPYC), summing to 9.0 min.", "BoltzTraP2, band interpolation and Boltzmann transport (28 atoms, 12 bands, 383 irreducible k-points): 7 s on 4 vCPUs (AMD EPYC).", "Together these used 2.4 vCPU-hours."]}}